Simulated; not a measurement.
{"material": "amorphous Si₈₆Ca₈B₆ oxynitride with 79% N", "family": "silicate glasses and oxynitrides", "design": {"base": "Si", "second": "B", "second_percent": 6, "third": "Ca", "third_percent": 8, "fourth": null, "fourth_percent": 0, "nitrogen": 79}, "nominal_atomic_percent": {"B": 2.55, "Ca": 3.4, "N": 45.45, "O": 12.08, "Si": 36.52}, "method": "One cell of this glass, which learned potentials quenched from the melt and DFT then relaxed. One cell's values scatter about the glass's. Springs kept the hot anions from pairing. So fast a quench leaves more disorder than a real glass has, and the composition may really crystallise or unmix. VASP then calculated the cells in r²SCAN+rVV10 at one k-point, without spin. A cell counts as relaxed if no force is over 0.15 eV/Å. A learned potential proposes how the ions follow a strain or a field, and directions in which it slides are pinned. That can leave one cell's modulus a fifth too high. The moduli are Voigt's averages, an upper bound. Neighbours are counted within 1.32 times the cation's usual distance to its three nearest anions, and their means are over the cations. The mean bond length averages each kind of bond's median. The formation energy is from the elements' crystals and molecules, whose runs had their own cutoff and k-meshes, with no correction. The electrons' responses are plain r²SCAN's. The spectrum is of independent electrons on a finer mesh, with the empty bands raised by HSE06's shift. Tauc's line is fitted where α is 30,000 to 200,000 per cm, and no gap is given where it ends well below the cells' lowest transitions. The index is at 633 nm, from ε∞ in a finite field, with that spectrum's dispersion.", "check_against_measurements": {"summary": "Against measurements on dense films and bulk glasses of oxides and oxynitrides, this method's mean error, and its root-mean-square error in a change, were: density 1% low and 5% (45 cases); Young's modulus 18% low and 21% (29 cases); index 1% high and 3% (34 cases); dielectric constant κ 3% low and 37% (76 cases); Tauc gap 13% low and 23% (31 cases, and 1 with no value). Over amorphous materials of all sorts, they were 1% high and 2% for 50 bond lengths, and 1% high and 13% for 53 coordination numbers. No formation energy or thermal conductivity was compared.", "properties": {"density": {"bar": "met", "least_change_taken_as_resolved": "12%"}, "Young's modulus": {"bar": "missed, with an error in a change of 21% (23% among films), against a bar of 11% and 64% for predicting no change", "least_change_taken_as_resolved": "26%"}, "refractive index": {"bar": "missed, with an error in a change of 4.1% among films, against a bar of 3.5% and 19% for predicting no change", "least_change_taken_as_resolved": "7%"}, "dielectric constant κ": {"bar": "missed, with an error in a change of 37% (45% among films), against a bar of 15% and 90% for predicting no change", "least_change_taken_as_resolved": "45%"}, "Tauc gap": {"bar": "missed, with an error in a change of 23%, against a bar of 9% and 39% for predicting no change", "least_change_taken_as_resolved": "26%"}, "mean bond length": {"bar": "missed, with an error in a change of 2.7% among films, against a bar of 2% and 22% for predicting no change", "least_change_taken_as_resolved": "4%"}, "mean coordination number": {"bar": "missed, with an error in a change of 13% (15% among films), against a bar of 10% and 69% for predicting no change", "least_change_taken_as_resolved": "17%"}}}, "atoms_in_the_cell": {"B": 2, "Ca": 4, "N": 46, "O": 12, "Si": 37}, "density_g_per_cm3": 2.954, "youngs_modulus_gpa": 198.867, "mean_coordination": 4.14, "mean_bond_length_angstrom": 1.822, "formation_energy_ev_per_atom": -1.449, "static_dielectric_constant": 8.469, "refractive_index": 1.959, "tauc_gap_ev": 4.085, "bulk_modulus_gpa": 143.689, "shear_modulus_gpa": 78.335, "electronic_dielectric_constant": 3.728, "hse06_gap_between_levels_at_gamma_ev": 3.945, "failures": [], "structure_from_the_learned_potential": {"cubic_cell_side_angstrom": 10.505, "positions_angstrom": {"B": [[8.202, 5.458, 3.596], [1.138, 4.232, 5.807]], "Ca": [[2.963, 5.76, 7.145], [1.96, 5.608, 3.264], [6.597, 8.258, 0.476], [2.392, 7.766, 10.368]], "N": [[4.88, 9.837, 0.711], [2.355, 3.335, 10.305], [8.305, 6.53, 4.559], [9.794, 10.266, 10.249], [8.27, 8.167, 2.202], [3.482, 2.804, 7.28], [0.375, 1.897, 1.075], [3.342, 5.702, 0.876], [5.438, 3.808, 5.489], [5.564, 9.662, 8.653], [1.612, 5.724, 9.262], [0.097, 4.535, 0.911], [2.286, 9.114, 1.791], [0.696, 3.511, 7.056], [2.823, 9.373, 8.707], [5.995, 7.898, 4.236], [9.332, 5.101, 8.876], [4.308, 1.594, 9.527], [7.508, 0.516, 2.388], [9.629, 2.843, 3.285], [0.143, 9.334, 7.82], [6.404, 2.748, 8.008], [8.094, 8.115, 8.787], [6.809, 1.169, 10.302], [3.551, 1.785, 4.542], [1.748, 0.785, 6.624], [8.896, 5.58, 2.379], [3.39, 7.001, 4.4], [1.47, 1.277, 9.09], [7.989, 3.21, 0.984], [6.084, 5.996, 0.034], [6.837, 5.572, 7.738], [9.304, 2.316, 8.929], [8.052, 0.118, 8.098], [4.447, 7.096, 8.417], [3.139, 1.29, 1.497], [5.209, 5.264, 2.956], [5.908, 2.38, 2.843], [9.624, 6.836, 7.02], [4.176, 8.983, 6.241], [2.442, 4.218, 5.283], [10.23, 10.219, 2.751], [1.342, 1.415, 3.701], [7.58, 4.245, 3.98], [8.505, 3.691, 6.415], [2.017, 9.492, 4.485]], "O": [[8.211, 9.392, 4.316], [0.222, 5.151, 5.113], [10.066, 6.974, 0.245], [1.899, 7.681, 6.599], [0.007, 7.894, 5.105], [4.914, 7.438, 1.975], [0.418, 7.576, 2.658], [7.692, 1.685, 4.883], [4.377, 4.509, 8.981], [5.708, 0.049, 4.598], [2.183, 3.518, 2.432], [6.82, 8.819, 6.439]], "Si": [[9.569, 7.076, 1.818], [4.212, 8.735, 8.015], [2.156, 0.645, 4.971], [7.662, 1.646, 8.852], [5.639, 9.129, 5.375], [8.398, 6.421, 8.154], [5.567, 5.957, 8.951], [10.317, 1.311, 10.026], [1.829, 2.252, 7.521], [5.938, 3.913, 3.727], [3.779, 3.161, 5.6], [2.901, 4.91, 10.018], [9.587, 3.664, 7.84], [4.742, 2.822, 8.452], [0.279, 8.068, 6.739], [8.559, 3.048, 4.685], [1.095, 9.132, 2.972], [9.155, 3.943, 1.829], [9.261, 9.575, 8.854], [0.065, 5.542, 9.99], [5.377, 0.299, 9.945], [1.242, 3.364, 1.066], [6.628, 1.095, 3.772], [8.616, 9.806, 2.749], [4.826, 6.894, 3.548], [6.793, 4.006, 6.817], [7.075, 1.923, 1.384], [9.744, 6.449, 5.391], [2.886, 8.281, 5.34], [3.503, 10.127, 1.498], [7.046, 9.291, 7.943], [2.842, 1.74, 10.323], [7.648, 7.929, 3.906], [1.61, 10.264, 8.058], [10.492, 1.423, 2.72], [2.74, 2.078, 3.019], [4.96, 5.901, 1.286]]}}, "structure_relaxed_by_dft": {"cubic_cell_side_angstrom": 10.496, "positions_angstrom": {"B": [[8.183, 5.459, 3.588], [1.127, 4.226, 5.788]], "Ca": [[2.949, 5.742, 7.149], [1.934, 5.598, 3.262], [6.588, 8.256, 0.474], [2.424, 7.753, 10.373]], "N": [[4.878, 9.822, 0.711], [2.352, 3.331, 10.287], [8.292, 6.526, 4.555], [9.794, 10.254, 10.244], [8.258, 8.161, 2.206], [3.477, 2.816, 7.279], [0.383, 1.895, 1.074], [3.355, 5.694, 0.872], [5.429, 3.812, 5.49], [5.553, 9.651, 8.641], [1.615, 5.726, 9.257], [0.111, 4.544, 0.924], [2.301, 9.093, 1.807], [0.69, 3.511, 7.047], [2.818, 9.366, 8.716], [5.982, 7.891, 4.241], [9.325, 5.094, 8.874], [4.3, 1.589, 9.515], [7.504, 0.518, 2.386], [9.618, 2.843, 3.286], [0.141, 9.326, 7.805], [6.4, 2.748, 7.999], [8.094, 8.115, 8.778], [6.797, 1.167, 10.292], [3.549, 1.785, 4.545], [1.755, 0.785, 6.62], [8.87, 5.578, 2.368], [3.373, 6.992, 4.382], [1.467, 1.279, 9.078], [8.005, 3.19, 0.967], [6.092, 6.0, 0.03], [6.835, 5.573, 7.732], [9.303, 2.31, 8.916], [8.044, 0.125, 8.097], [4.429, 7.08, 8.422], [3.131, 1.283, 1.492], [5.213, 5.26, 2.954], [5.909, 2.381, 2.839], [9.611, 6.829, 7.013], [4.165, 8.966, 6.242], [2.436, 4.218, 5.272], [10.226, 10.209, 2.747], [1.343, 1.419, 3.697], [7.57, 4.247, 3.981], [8.498, 3.687, 6.412], [2.008, 9.481, 4.487]], "O": [[8.207, 9.393, 4.32], [0.209, 5.145, 5.094], [10.043, 6.974, 0.236], [1.903, 7.661, 6.6], [0.014, 7.889, 5.096], [4.931, 7.432, 1.968], [0.418, 7.56, 2.641], [7.674, 1.688, 4.879], [4.385, 4.501, 8.979], [5.691, 0.04, 4.583], [2.199, 3.518, 2.428], [6.812, 8.81, 6.437]], "Si": [[9.551, 7.069, 1.812], [4.2, 8.723, 8.013], [2.156, 0.642, 4.964], [7.652, 1.656, 8.844], [5.626, 9.119, 5.377], [8.391, 6.415, 8.154], [5.566, 5.947, 8.942], [10.312, 1.31, 10.017], [1.827, 2.255, 7.512], [5.933, 3.911, 3.73], [3.772, 3.164, 5.595], [2.9, 4.899, 10.01], [9.579, 3.662, 7.833], [4.739, 2.815, 8.443], [0.283, 8.053, 6.734], [8.549, 3.051, 4.686], [1.095, 9.119, 2.973], [9.148, 3.947, 1.826], [9.254, 9.57, 8.844], [0.067, 5.543, 9.985], [5.367, 0.297, 9.934], [1.248, 3.364, 1.066], [6.615, 1.09, 3.768], [8.613, 9.802, 2.747], [4.815, 6.888, 3.545], [6.787, 4.014, 6.805], [7.072, 1.919, 1.378], [9.728, 6.449, 5.383], [2.876, 8.269, 5.333], [3.51, 10.118, 1.508], [7.04, 9.29, 7.938], [2.833, 1.731, 10.307], [7.636, 7.929, 3.911], [1.606, 10.253, 8.053], [10.484, 1.426, 2.718], [2.745, 2.074, 3.017], [4.969, 5.893, 1.284]]}}, "run_times": ["melt and quench on the learned potential PET-MAD-S 1.6 (with VASP's single points, to correct its pressure), 6 runs (97 to 101 atoms): 5,978 to 6,416 s each on 4 vCPUs (AMD EPYC).", "r²SCAN+rVV10 relaxation in VASP, 6 runs (97 to 101 atoms): 273 to 536 s each on 16 vCPUs (AMD EPYC, Intel Xeon).", "r²SCAN response to a field in VASP, 4 runs (99 to 101 atoms): 487 to 1,328 s each on 16 vCPUs (AMD EPYC, Intel Xeon).", "r²SCAN+rVV10 force constants in VASP, 4 runs (99 to 101 atoms): 453 to 525 s each on 16 vCPUs (AMD EPYC, Intel Xeon).", "r²SCAN+rVV10 elastic constants in VASP, 6 runs (97 to 101 atoms): 469 to 1,109 s each on 16 vCPUs (AMD EPYC, Intel Xeon).", "HSE06 levels in VASP, 4 runs (99 to 101 atoms): 77 to 128 s each on 16 vCPUs (AMD EPYC, Intel Xeon).", "r²SCAN optical spectrum in VASP, 4 runs (99 to 101 atoms): 445 to 676 s each on 16 vCPUs (AMD EPYC, Intel Xeon)."]}